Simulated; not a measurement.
{"formula": "Ti3Ni2Pd2As4", "space_group": "Pm", "property": "plasma frequency and Fermi velocity", "method": {"name": "r²SCAN", "program": "The DFT code and BoltzTraP2 26.3.1", "known_error": "In our tests on 28 metals, its plasma frequencies missed the measured ones by 13% in the median and were mostly too high, most of all in the magnets Fe and FeSn, at 1.7 and 2.6 times the measured."}, "notes": ["BoltzTraP2 interpolated the bands from 865 irreducible k-points. The sums over the Fermi surface are at 300 K, without spin–orbit coupling. The plasma frequency is Drude's, unscreened. All electrons are taken to have one mean free path λ, which isn't calculated. Correlations that make electrons heavier are left out."], "caution": "Some of these results are doubtful; see the notes after them.", "values": {"plasma_frequency_eV": 0.88, "rms_fermi_velocity_1e5_m_per_s": 1.64, "resistivity_times_mean_free_path_1e-16_ohm_m2": 111, "lowest_plasma_frequency_eV": 0.68, "highest_plasma_frequency_eV": 1.02, "resistivity_times_mean_free_path_along_best_axis_1e-16_ohm_m2": 81.0, "resistivity_times_mean_free_path_along_worst_axis_1e-16_ohm_m2": 169}, "structure": {"cell": {"a": 6.33, "b": 3.744, "c": 7.242, "beta": 90.25}, "sites": [["Ti", "1a", 0, 0, 0], ["Ti", "1a", 0.4917, 0, 0.8739], ["Ti", "1b", 0.5672, 0.5, 0.4879], ["Ni", "1a", 0.4095, 0, 0.2352], ["Ni", "1b", 0.6498, 0.5, 0.1241], ["Pd", "1a", 0.8885, 0, 0.611], ["Pd", "1b", 0.1872, 0.5, 0.746], ["As", "1a", 0.2932, 0, 0.5404], ["As", "1a", 0.7879, 0, 0.2867], ["As", "1b", 0.2711, 0.5, 0.087], ["As", "1b", 0.7713, 0.5, 0.8196]], "relaxed_in": "r²SCAN", "starting_structure": "a calculated one from the Open Quantum Materials Database"}, "ground_state": {"method": "r²SCAN", "program": "dft", "energy_above_hull_meV_per_atom": 0, "magnetic_order": "none"}, "notes_on_the_results": {"notes": ["The plasma frequency is 1.02 eV along b, 0.91 at 15° from [10−1] and 0.68 at 8° from [101], with a root mean square of 0.88. On their own k-mesh, these sums have 0.17 states per eV and atom at the Fermi level.", "The resistivity times λ is 81.0 × 10⁻¹⁶ Ω m² along b, 113 at 19° from [10−1] and 169 at 11° from [101], with a harmonic mean of 111.", "In this method it has few carriers, whose number rests on a slight overlap of the bands, so these figures are only rough."]}, "run_times": {"this_property": ["r²SCAN single point with band energies, 5 runs (11 atoms, 270 k-points): from 18 s (bands at 124 k-points) to 48 s (bands at 865 k-points) on 16 vCPUs (AMD EPYC), summing to 2.8 min.", "BoltzTraP2, band interpolation and Boltzmann transport, 3 runs (11 atoms, 4 bands): from 2 s (124 irreducible k-points) to 4 s (865 irreducible k-points) on 4 vCPUs (AMD EPYC), summing to 9 s.", "Together these used 46 vCPU-minutes."]}}